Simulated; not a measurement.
{"formula": "AgZnAlF6", "space_group": "P-31c", "property": "point defect", "of": {"defect": "Al on Zn's site"}, "method": {"name": "r²SCAN supercell at one k-point, searched from several starting structures in PBEsol, corrected for its size, and set against HSE06's band edges", "program": "VASP 6.6.1, with our DFT code for the band edges and the permittivity, and pydefect 0.10.1 for the correction"}, "notes": ["Charges from +1 to −1 were calculated, in a supercell of 72 atoms whose images lie 10.2 Å apart. There, at one mean-value k-point, away from Γ, VASP relaxed nine defect structures with PBEsol, and then, with r²SCAN, the best at each charge that the defect held. A relaxation stops, often at its first step in the second functional, once it is predicted to gain under 4 meV more in the first or 8 meV in the second, and that gain is counted. One that runs out of steps may have up to 50 meV left. The size correction (after Kumagai and Oba) uses a static permittivity of 5.9 to 6.0 by axis.", "Only the nearest neighbours are listed, so longer bonds may be left out.", "The remaining notes are on the crystal's structure and ground state.", "r²SCAN puts Cu's and Ag's filled d levels too high, so such a compound's gap is typically 1 to 2 eV too narrow, and can close."], "caution": "Some of these results are doubtful; see the notes after them.", "structure": {"cell": {"a": 5.159, "c": 10.248}, "sites": [["Ag", "2b", 0, 0, 0], ["Zn", "2c", "1/3", "2/3", 0.25], ["Al", "2d", "2/3", "1/3", 0.25], ["F", "12i", 0.0313, 0.3894, 0.6501]], "relaxed_in": "r²SCAN", "starting_structure": "a calculated one from the Alexandria database"}, "values": {"stable_charges": null, "transition_levels": null, "formation_energy_with_fermi_level_at_valence_band_top_eV": null, "formation_energy_with_fermi_level_in_mid_gap_eV": null}, "ground_state": {"method": "r²SCAN", "program": "our DFT code", "energy_above_hull_meV_per_atom": 32, "magnetic_order": "none"}, "notes_on_the_results": {"notes": ["The band edges are HSE06's, by our DFT code, 4.6 eV apart. Aligned by the mean electrostatic potential, HSE06's valence-band top lies 1.14 eV below r²SCAN's, and its conduction-band bottom 0.56 eV above r²SCAN's, whose gap is 2.94 eV with the supercell's settings. Unless it is said below, a deep level stays put while those edges move, so its depth changes by that edge's shift.", "The defect's levels aren't settled, since at a charge of −1 the whole cell rearranged. Started from the same rearrangement, the perfect supercell gains nothing that matters in PBEsol, so the rearrangement is the defect's own, and reaches too far for this cell.", "The study goes on without counting those runs of the defect, so none of the numbers below is settled. That leaves no calculated state at a charge of −1, though one there may be stable. It may lie far lower, so any formation energy below may be far too high, and any charge beyond those that were calculated is a guess. As the Fermi level rises through the gap, the defect's charge goes from +1 to 0. (+1/0) is shallow: no deeper state of its electron was found, and a hydrogen-like model with a calculated band mass of 0.54 free-electron masses binds it by roughly 0.21 eV.", "At a charge of +1, it has 6 F at 1.84 Å, where Zn had 6 F at 2.03 Å.", "Formation energy, not settled: 1.69 eV with the Fermi level in mid-gap (−0.63 eV at the valence-band top and 3.81 eV at the conduction-band bottom), under the conditions of growth that favour the defect most, with chemical potentials, counted from the elements at 0 K, of −8.47 eV for Al and −3.10 eV for Zn, in equilibrium with solid AlF₃ from the Materials Project, solid ZnF₂ from the Materials Project, solid Ag₂AlF₅ from Alexandria and solid Ag₂F from the Materials Project. Under the conditions that favour it least, it costs 0.79 eV more. Where the energy is below zero, the defect would form until it had moved the Fermi level. These energies put the crystal 32 meV per atom above its competing phases of other formulas, so it is taken as level with them, which narrows the chemical potentials' range or fixes them.", "At a charge of −1 at least one starting structure didn't settle, or rearranged the whole cell, and is left out. At a charge of −1 the extra electrons spread widely from each of the search's usual starting structures that settled in PBEsol, whose conduction band lies too low. So three distorted starting structures were relaxed again at a k-point where that band lies 0.96 eV higher. The lowest structure that kept those electrons localised is the best at that charge back at the usual k-point, but its distortion reaches too far for this cell. A DX centre isn't ruled out.", "These further numbers aren't settled. A state at a charge of −1 isn't counted, since the whole cell rearranged. If it is counted, then by r²SCAN's own states, at +1 and −1, (+1/−1) lies 0.30 eV below the conduction-band bottom."], "on_the_method": {"known_error": "This sort of defect wasn't checked systematically, but donors' levels deeper than 0.1 eV were 0.4 eV from measured ones on average, and anion vacancies' 0.6 eV; formation energies were 0.5 eV off for Schottky and Frenkel pairs, nearly all in halides, and a like calculation of neutral oxygen vacancies was 0.8 eV off."}}, "run_times": {"this_property": ["Our DFT code, r²SCAN single point, 2 runs (18 atoms): 7 s (48 k-points) and 13 s (196 k-points) on 4 vCPUs (AMD EPYC).", "Our DFT code, HSE06 single point with band energies (18 atoms, 32 k-points, bands at 2 k-points): 34 s on 16 vCPUs (Intel Xeon).", "Our DFT code, r²SCAN single point with band energies (18 atoms, 108 k-points, bands at 4 k-points): 12 s on 4 vCPUs (AMD EPYC).", "Our DFT code, r²SCAN DFPT Γ-point phonons, permittivity and Born charges with their ground state (18 atoms, 48 k-points, further k-points of its own for the field's response): 45 s on 16 vCPUs (AMD EPYC).", "pydefect, finite-size charge corrections, 10 runs: 2 to 3 s each on 4 vCPUs (AMD EPYC), summing to 29 s.", "Its runs, timed or not, include those on the perfect crystal, and any on an element, but not those behind its hull of competing phases."]}}